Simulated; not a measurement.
{"formula": "In2SnI2Cl2", "space_group": "Immm", "property": "spin–orbit splittings at the band edges", "method": {"name": "r²SCAN with spin–orbit coupling", "program": "dft", "known_error": "In our tests on 11 semiconductors with no atom heavier than tellurium, r²SCAN's split-off energies were typically 5% under the measured ones (in Carrier and Wei, arXiv:cond-mat/0403409), while its gaps are usually too narrow, and its spin splittings have had only one test against measurement (Sakano et al., arXiv:1205.3005)."}, "notes": ["The bands, and so the gap, were made self-consistent with spin–orbit coupling, with no atom moved.", "The crystal has an inversion, which with time reversal keeps every level twofold, so no band's spins are split.", "Coordinates of k are in the reciprocal axes of the conventional cell.", "The remaining notes are on the crystal's structure and ground state.", "The gap of a halide in r²SCAN+rVV10 is typically 25 to 35% too narrow, by our tests."], "caution": "The crystal's structure or ground state is in some doubt; see the notes after the results.", "values": {"r²SCAN_gap_without_the_coupling_eV": 1.56, "r²SCAN_gap_with_the_coupling_eV": 1.52, "valence_top_at": "near k = (0.39, 0, 1)", "conduction_bottom_at": "near k = (0, 0.23, 0.09)", "valence_spin_splitting_meV": 0, "valence_spin_splitting_coefficient_α_eV_Å": 0, "conduction_spin_splitting_meV": 0, "conduction_spin_splitting_coefficient_α_eV_Å": 0}, "structure": {"cell": {"a": 4.313, "b": 7.134, "c": 15.381}, "sites": [["In", "4i", 0, 0, 0.3634], ["Sn", "2b", 0, 0.5, 0.5], ["I", "4j", 0.5, 0, 0.2037], ["Cl", "4g", 0, 0.2589, 0]], "relaxed_in": "r²SCAN+rVV10", "starting_structure": "a calculated one from the Alexandria database"}, "ground_state": {"method": "r²SCAN+rVV10", "program": "dft", "energy_above_hull_meV_per_atom": 71, "magnetic_order": "none"}, "notes_on_the_results": {"notes": ["Without the coupling, neither edge is a threefold level that lies clear of the other bands, so no split-off energy is given.", "The remaining notes are on the crystal's structure and ground state.", "The crystal's relaxation moved far from the starting structure.", "The crystal's relaxation began in space group C2/m with 7 atoms in the primitive cell, and ended within 0.03 Å of the higher symmetry of space group Immm.", "The crystal's strongest bonds, judged by their lengths, formed layers before its relaxation, and now form a three-dimensional network."]}, "run_times": {"this_property": ["r²SCAN single point, 2 runs (7 atoms): 9 s (48 k-points) and 18 s (200 k-points) on 4 vCPUs (Intel Xeon).", "r²SCAN single point with band energies, 4 runs (7 atoms, 48 k-points): from 9 s (bands at 10 k-points) to 18 s (bands at 90 k-points) on 4 vCPUs (Intel Xeon), summing to 48 s.", "r²SCAN+SOC single point with band energies (7 atoms, 48 k-points, with a search for the band edges over many further k-points): 31 s on 16 vCPUs (Intel Xeon).", "Together these used 13 vCPU-minutes."]}}